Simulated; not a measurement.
{"formula": "SrBi2O6", "space_group": "P-31m", "property": "the gap and the moments in HISS, a hybrid with two range separations", "method": {"name": "a middle-range hybrid, starting from the crystal as relaxed in r²SCAN", "program": "dft", "run_in": "HISS", "in_general": "HISS has exact exchange only at middle range (Lucero et al., 2012). Spin–orbit coupling and zero-point motion are left out. Allowing for those, in our tests it usually beat HSE06 in main-group semiconductors above 1.5 eV (tetrahedral ones mostly within 0.3), copper and silver halides, and wide-gap ionic crystals, though there it stays too narrow. Narrower gaps were too wide, and transition-metal oxides' by up to 3 eV. The DFT code gives the levels and the moments, and our own scripts find the band edges among them.", "caveats": ["The authors of HISS fitted its three parameters partly to the band gaps of a small set of solids, and this crystal may have been among them."]}, "notes": ["The DFT code calculated the crystal as relaxed in r²SCAN, with no atom moved, in HISS, which has exact exchange only at middle range, on PBE: at most 36%, where two electrons are 0.8 Å apart, and none where they meet or are far apart."], "values": {"band_gap_by_HISS_in_eV": 3.47, "excess_of_the_least_direct_gap_over_the_band_gap_by_HISS_in_eV": 0.11}, "structure": {"cell": {"a": 5.571, "c": 5.369}, "sites": [["Sr", "1a", 0, 0, 0], ["Bi", "2d", "1/3", "2/3", 0.5], ["O", "6k", 0.3706, 0, 0.2831]], "relaxed_in": "r²SCAN", "starting_structure": "a measured one from the Crystallography Open Database"}, "notes_on_the_results": {"notes": ["Band gap (HISS): 3.47 eV, indirect, from a point near k = (0.25, 0.25, 0) to Γ. The least direct gap is 3.58 eV, at Γ. r²SCAN's own gap is 1.77 eV, from a point near k = (0.33, 0.33, 0.24) to Γ, and its least direct gap is 2.02 eV. Here k is in the reciprocal axes of the conventional cell."]}, "run_times": {"this_calculation": ["HISS single point with band energies, 2 runs (9 atoms, 80 k-points): 21 s (bands at 3 k-points) and 24 s (bands at 1 k-point) on 16 vCPUs."]}}